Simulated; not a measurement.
{"formula": "RhCuZn6", "space_group": "Pmm2", "property": "Bader charges", "method": {"name": "r²SCAN, with Bader's analysis of the density", "program": "our DFT code", "known_error": "In our tests on over 100 crystals, our DFT code's and VASP's mean charges of an element differed by 0.01 e in the median, and by about 0.3 e at most, in perchlorates, where our DFT code's match a calculation with all the electrons."}, "notes": ["Sites are numbered by element in the order of the structure's list, and are given only where an element's atoms differ by 0.05 e or more.", "A Bader charge is not an oxidation state: in a salt it's usually smaller, and in an alloy it also counts how the atoms share the space.", "Our own script averages the atoms' charges, and gives any maximum of the density on a bond between two like atoms of a non-metal or metalloid to those atoms.", "Electrons between the atoms, as in an electride, count as an atom's unless the density has a maximum there."], "values": {"mean_charges_e": {"Rh": -0.78, "Cu": -0.21, "Zn": 0.16}, "charges_of_unlike_sites_e": {"Zn1": 0.18, "Zn2": 0.2, "Zn3": 0.15, "Zn4": 0.16}, "mean_basin_volumes_Å3": {"Rh": 17.5, "Cu": 13.4, "Zn": 12.6}}, "structure": {"cell": {"a": 4.262, "b": 5.283, "c": 4.738}, "sites": [["Rh", "1a", 0, 0, 0], ["Cu", "1d", 0.5, 0.5, 0.326], ["Zn", "1b", 0, 0.5, 0.0205], ["Zn", "1c", 0.5, 0, 0.3201], ["Zn", "2g", 0, 0.2476, 0.5035], ["Zn", "2h", 0.5, 0.2535, 0.8294]], "relaxed_in": "r²SCAN", "starting_structure": "a calculated one from the Open Quantum Materials Database"}, "ground_state": {"method": "r²SCAN", "program": "our DFT code", "energy_above_hull_meV_per_atom": 32, "magnetic_order": "none"}, "run_times": {"this_property": ["Our DFT code, r²SCAN single point with Bader charges (8 atoms, 864 k-points): 52 s on 4 vCPUs (AMD EPYC)."]}}